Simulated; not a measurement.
{"fragment": "SiCl3N(CH3)2", "formula": "SiC2H6NCl3", "face": "TiSi(210)", "about": "Part of a network of reactions for the thermal atomic layer deposition of TiSi on itself. The slab was cut from the crystal at rev-vdW-DF2's lattice (a = 6.520, b = 3.632, c = 4.994 Å), and is 8.2 Å thick, with its lowest 56% of atoms held and Si outermost. In rev-vdW-DF2 it had the lowest surface energy of 38 endings of 9 low-index faces that aren't polar, each in its smallest cell, at chemical potentials midway between those of the film's equilibria with its two neighbouring solids. In rev-vdW-DF2's tests of this slab with Cl, CO and an adatom, a finer k-mesh than the energies' moved an energy of adsorption by up to 0.005 eV (0.3%), a wider cell (where the site was the same) by 0.006 eV (0.4%), and more held layers by 0.03 eV (1.6%), where the percentages are of those energies' mean size.", "method": "Plane-wave PAW DFT. rev-vdW-DF2 made the structures and vibrations, from starts that learned potentials proposed, and r²SCAN+rVV10, optB88-vdW and RPBE are single points on those structures. optB88-vdW is close kin to rev-vdW-DF2, so their agreement shows little, and RPBE has no dispersion, so it binds large fragments too weakly. A star marks what is adsorbed. Each fragment is alone in its cell on a clean face, where a film that grows is crowded and rough. Energies are electronic, with no zero-point energy unless they say so. The slab is Ti32Si32, with its lowest 36 atoms held, in a cell of 0.97 nm² by 27.5 Å, with a dipole correction. Its k-mesh is 2×2 shifted for structures and 3×3 shifted for energies, which are extrapolated from a Gaussian smearing of 0.2 eV. Each energy had a search for lower electronic states. rev-vdW-DF2's also tested for a magnet, and the other methods have spin only where it found one. Free molecules and solids were relaxed in rev-vdW-DF2 too, in cells and meshes of their own, and each method has one cutoff for them and the slab. Atoms count as bonded within 1.22 times the sum of their covalent radii plus 0.1 Å, and hollows of different stacking aren't told apart. Wavenumbers are with the slab held still, so by the reduced mass the stretch of a bond to one of its atoms is too low, by up to about half where that atom is much the lighter.", "search": "The learned potential PET-MAD relaxed 112 starts, which were made by bringing the free molecule down onto the face, so a form that lies behind a barrier isn't among them. It then tried 96 changes to the lowest. Another learned potential relaxed 144 more starts. DFT relaxed 5 of the proposed structures.", "known_errors": ["Against 9 binding energies of H, O and small molecules on Ru, Rh and Ir, derived from measurements, the mean absolute error was 0.33 eV (29% of the mean size) in rev-vdW-DF2, 0.49 (43%) in r²SCAN+rVV10, 0.33 (29%) in optB88-vdW and 0.29 (25%) in RPBE. In rev-vdW-DF2, all of them were too strong. RPBE's error is mostly that of NH₃ and two alkanes, which it binds too weakly or not at all. In rev-vdW-DF2, 7 differences between them of over 0.2 eV (0.61 on average) were 25% off, and 100% had the right sign. So rev-vdW-DF2 missed our pass mark (0.2 eV and 25%, with differences under 50% off and 85% right in sign). Trends between faces are barely tested. No measured case had a halogen, a precursor or a large ligand, or was on Mo or a compound.", "A random 75 early fragments were searched again, about three times as hard and from another seed. In rev-vdW-DF2 that found a state over 0.1 eV lower (3% of a mean formation energy) in 6 of them, by at most 0.8 eV. The larger ones among them had had about 50 to 65 starts on PET-MAD, where later ones have 112."], "adsorption_energy_eV": {"reaction": "SiCl3N(CH3)2(g) → SiCl3N(CH3)2*", "rev-vdW-DF2": -0.88, "r²SCAN+rVV10": -0.9, "optB88-vdW": -1.0, "RPBE": 0.27, "range": "1.27 eV, 167% of their mean size (0.12 eV without RPBE)", "signs": "differ, but only by RPBE's"}, "formation_energy_eV": {"reaction": "2 CH4(g) + NH3(g) + SiH4(g) + 3 HCl(g) → SiCl3N(CH3)2* + 6 H2(g)", "rev-vdW-DF2": -1.97, "r²SCAN+rVV10": -1.91, "optB88-vdW": -2.22, "RPBE": 0.09, "range": "2.31 eV, 149% of their mean size (0.31 eV without RPBE)", "signs": "differ, but only by RPBE's"}, "desorption": {"about": "Whole, by detailed balance with an ideal gas, assuming that every collision sticks with no barrier, on 15 sites a nm². It may react sooner. The adsorbate's atoms vibrate harmonically on a rigid slab, with imaginary modes and those under 50 cm⁻¹ raised to that, which understates the entropy of what is loosely bound.", "°C": [200, 300, 400], "rev-vdW-DF2_zero_point_change_on_adsorbing_eV": 0.0, "free_energy_of_adsorption_at_10_Pa_eV": {"rev-vdW-DF2": [0.46, 0.73, 0.99], "r²SCAN+rVV10": [0.44, 0.7, 0.97], "optB88-vdW": [0.34, 0.61, 0.87]}, "log10_rate_constant_per_s": {"rev-vdW-DF2": [8.7, 10.1, 11.1], "r²SCAN+rVV10": [8.4, 9.9, 11.0], "optB88-vdW": [7.4, 9.1, 10.2], "range": [1.3, 1.0, 0.9]}, "unbound_at_this_structure_or_too_weakly_bound_for_a_rate_in": ["RPBE"]}, "in_rev-vdW-DF2": {"bonded": "Cl to 1 Ti", "bonds_to_the_slab_Å": {"Cl11–Ti(s)": [2.67]}, "own_bonds_Å": {"C1–N5": 1.46, "N5–C6": 1.45, "N5–Si10": 1.69, "Si10–Cl11": 2.11, "Si10–Cl12": 2.06, "Si10–Cl13": 2.04}, "bader_charge_e": -0.1, "bader_charges_e": {"C1": 0.33, "N5": -1.5, "C6": 0.35, "Si10": 2.9, "Cl11": -0.77, "Cl12": -0.73, "Cl13": -0.75}, "work_function_eV": {"clean": 4.59, "with_it": 4.07}, "d_band_centre_of_the_bonded_atoms_when_clean_eV": 0.99, "largest_move_of_a_slab_atom_Å": 0.1, "wavenumbers_cm-1": "22 28 41 51 62 73 88 127 151 162 187 197 201 218 291 314 339 425 518 583 704 986 1053 1065 1112 1152 1284 1384 1406 1418 1426 1435 1459 2815 2877 2925 2940 3019 3041", "poses_and_their_eV_above_it_on_the_structures_mesh": [["Cl to 1 Ti", 0.0], ["Cl to 1 Ti", 0.02], ["N to 1 Ti", 0.09]], "structure_Å": "C1 0.00 0.00 3.19; H2 0.61 -0.28 4.06; H3 0.56 -0.28 2.27; H4 -0.93 -0.58 3.21; N5 -0.26 1.44 3.17; C6 0.94 2.25 3.13; H7 1.55 1.96 2.24; H8 1.57 2.08 4.03; H9 0.71 3.31 3.04; Si10 -1.82 2.02 3.44; Cl11 -3.23 0.91 2.34; Cl12 -2.49 1.76 5.37; Cl13 -1.99 4.00 2.96; Ti(s) -2.93 0.90 -0.31"}, "run_times": ["a search for a fragment's poses with the learned potential PET-MAD (77 atoms): 629 s on 16 vCPUs (AMD EPYC).", "relaxations with a learned potential, and not DFT (77 atoms): 31 s on one shared H100.", "rev-vdW-DF2 relaxation of a slab, 6 runs (64 to 77 atoms): 52 to 195 s each on 16 vCPUs (AMD EPYC, Intel Xeon).", "rev-vdW-DF2 single point on a slab, with a search for lower electronic states, 3 runs (64 to 77 atoms): 33 to 312 s each on 16 vCPUs (AMD EPYC, Intel Xeon).", "r²SCAN+rVV10 single point on a slab, with a search for lower electronic states, 2 runs (64 to 77 atoms): 89 to 178 s each on 16 vCPUs (AMD EPYC, Intel Xeon).", "optB88-vdW single point on a slab, with a search for lower electronic states, 2 runs (64 to 77 atoms): 43 to 128 s each on 16 vCPUs (Intel Xeon).", "RPBE single point on a slab, with a search for lower electronic states, 2 runs (64 to 77 atoms): 33 to 38 s each on 16 vCPUs (AMD EPYC).", "rev-vdW-DF2 force constants of an adsorbate by finite differences in the DFT code, 3 runs (77 atoms): 304 to 626 s each on 16 vCPUs (AMD EPYC, Intel Xeon)."]}